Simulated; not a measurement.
{"formula": "ZrRh3", "space_group": "Pm-3m", "property": "relaxed structure and ground state", "method": {"name": "PBE+D3", "program": "dft", "in_general": "The crystal is relaxed with density functional theory in a plane-wave PAW code, using PBE+D3, with spin. That is PBE, a GGA functional, with the D3(BJ) correction for dispersion forces. DFT starts from a learned potential's guess (PET-MAD or PET-OMat) where that lies near the starting structure, and from the starting structure too where the guess goes far. A few collinear magnetic orders are tried wherever a moment survives, and the relaxation keeps the starting symmetry unless such an order lowers it. All this is at 0 K, for perfectly ordered crystals, without zero-point energy, spin–orbit coupling or a Hubbard U."}, "values": {"volume_Å3_per_atom": 14.99, "density_g_per_cm3": 11.08, "formation_energy_eV_per_atom": -0.715, "band_gap_eV": 0.0, "magnetic_order": "none"}, "structure": {"cell": {"a": 3.914}, "sites": [["Zr", "1a", 0, 0, 0], ["Rh", "3c", 0, 0.5, 0.5]], "relaxed_in": "PBE+D3", "starting_structure": "a measured one from the Crystallography Open Database", "before_relaxation": {"space_group": "Pm-3m", "cell": {"a": 3.92}, "sites": [["Zr", "1a", 0, 0, 0], ["Rh", "3c", 0, 0.5, 0.5]]}}, "measured": ["Measured at an unlisted temperature: a = 3.920 Å (Institute of Physics Conference Series 37, 85, 1978; COD 1539035). The relaxed volume is 0.5% smaller."], "notes_on_the_results": {"notes": ["Relaxed ZrRh₃: space group Pm-3m, 4 atoms in the primitive cell, 14.99 Å³ per atom, 11.08 g/cm³", "Neighbours: Zr has 12 Rh at 2.77 Å [cuboctahedron]. Rh has 4 Zr at 2.77 Å and 8 Rh at 2.77 Å [cuboctahedron]. The shortest Zr–Zr distance is 3.91 Å.", "Formation energy: −0.715 eV per atom, from hcp Zr (space group P6_3/mmc) and fcc Rh (space group Fm-3m).", "Magnetism: no moments. No lower state came from starting with parallel or opposed spins.", "Band gap (PBE+D3): none, so it is a metal. The density of states at the Fermi level, averaged over about 0.1 eV, is 0.88 per eV per atom."]}, "run_times": {"this_calculation": ["PBE+D3 single point, 11 runs: from 1 s (4 atoms, 9×9×9 k-mesh, light settings) to 15 s (8 atoms, 432 k-points, spin-polarised, light settings) on 4 vCPUs (AMD EPYC), summing to 51 s.", "PBE+D3 relaxation, 2 runs (4 atoms): 6 s (686 k-points, 5 steps) and 6 s (3,456 k-points, 2 steps) on 4 vCPUs (AMD EPYC).", "PBE+D3 single point with band energies (4 atoms, 686 k-points, bands at 140 k-points): 2 s on 4 vCPUs (AMD EPYC).", "s-dftd3, D3 dispersion energies at several volumes (4 atoms): 1 s on 4 vCPUs (AMD EPYC).", "Together these used 4.4 vCPU-minutes."]}}